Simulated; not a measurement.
{"formula": "Sr2NpHfO6", "space_group": "C2/m", "property": "refractive index and optical absorption", "method": {"name": "r²SCAN by independent particles, moved to HSE06's gap, without excitons, local fields, phonons or spin–orbit coupling", "program": "dft", "known_error": "We have no test on magnets, and in our tests on 54 other crystals with direct gaps over 1.2 eV, it missed the refractive index measured below the gap by 3% on average."}, "notes": ["Spin–orbit coupling, which is left out, splits a partly filled f shell, and may change the gap and this spectrum markedly.", "The onsets share the error of HSE06's gap. We have no test on such magnets, and in our tests on four magnetic dioxides of actinides HSE06 missed the measured gap by 0.3 eV on average.", "The remaining notes are on the crystal's structure and ground state.", "A partly filled 5f shell has several states in r²SCAN, and a calculation can end in one that is up to 0.1 eV per atom above the lowest, with another gap and another ranking of the magnetic orders.", "The ground state's moments on neptunium are the spins alone, without the orbital moments that spin–orbit coupling brings. The real moments on neptunium, and their order, may be quite different, or they may vanish.", "r²SCAN puts the filled 5f levels of neptunium too high and the empty ones too low, so the real gap may be much wider than r²SCAN's, as it was by 1.5 to 2 eV in our tests of three dioxides.", "With spin–orbit coupling a gap in r²SCAN is usually too narrow, so it needn't be nearer the real one than the gap without.", "r²SCAN can choose the wrong magnetic order, or give one to a crystal that really has none."], "caution": "Some of these results are doubtful; see the notes after them.", "values": {"refractive_index_at_long_wavelengths": 1.94, "electronic_permittivity": 3.77, "refractive_index_at_589_nm": 1.97, "refractive_index_at_589_nm_by_polarisation": {"along b": 1.97, "at 16° from a": 1.97, "at 19° from c": 1.99}, "birefringence_at_long_wavelengths": 0.02, "birefringence_at_589_nm": 0.02, "abbe_number": 41, "onset_of_direct_absorption_at_1_per_μm_eV": 4.02, "onset_above_band_gap_eV": 0.25, "onset_of_direct_absorption_at_10_per_μm_eV": 5.37, "direct_absorption_at_589_nm_per_μm": 0, "efficiency_of_an_ideal_solar_cell_0.5_μm_thick_by_direct_absorption_percent": 0.1}, "structure": {"cell": {"a": 10.208, "b": 5.951, "c": 5.966, "beta": 125.06}, "sites": [["Sr", "4i", 0.2483, 0, 0.7317], ["Np", "2a", 0, 0, 0], ["Hf", "2d", 0, 0.5, 0.5], ["O", "4i", 0.2596, 0, 0.1614], ["O", "8j", 0.0556, 0.2565, 0.3156]], "relaxed_in": "r²SCAN", "starting_structure": "a calculated one from the Open Quantum Materials Database"}, "ground_state": {"method": "r²SCAN", "program": "dft", "energy_above_hull_meV_per_atom": 27, "magnetic_order": "antiferromagnetic"}, "notes_on_the_results": {"notes": ["Every transition is moved up by 1.99 eV, which makes the least direct gap 3.77 eV, as in HSE06. That is also its band gap.", "The transition across r²SCAN's least direct gap is forbidden or nearly so: its Kane energy 2|p|²/m is under 0.01 eV. No transition at that point up to 3.0 eV higher has a mean Kane energy of 1 eV.", "The polarisations' onsets lie close together: their spread, from where one reaches 1 per μm to where all do, is 0.04 eV.", "Up to 11 eV, the mean ε₂, smoothed by 0.1 eV, has peaks of 0.31 at 4.2 eV, 0.58 at 5.0 eV, 0.70 at 5.4 eV and 5.8 at 9.6 eV.", "The shift exceeds the gap that it corrects, so the strength of the absorption near the edge is uncertain. Where that absorption is strong, the index is uncertain too, even at long wavelengths. In a magnet one shift for all transitions is crude, and those within an ion's own shell, which colour many such crystals, are missing. With Np, spin–orbit coupling could lower the edge by anything from almost nothing to about 1.2 eV, and no value from this spectrum is corrected for that. If p, d or f levels of Np form a band edge, spin–orbit coupling mixes them, which can brighten a weak or forbidden transition, though not one that parity forbids. r²SCAN misplaces the f levels of Np, so the transitions from or to them are unreliable."]}, "run_times": {"this_property": ["HSE06 single point with band energies, 2 runs (20 atoms, 24 k-points, bands at 3 k-points, spin-polarised): 7.8 to 8.3 min each on 16 vCPUs (Intel Xeon).", "PBEsol+U single point, 2 runs (20 atoms, 15 k-points, spin-polarised): 31 s to 3.4 min each on 4 vCPUs (Intel Xeon).", "PBEsol+U search for the lowest filling of the orbitals (20 atoms, 15 k-points, spin-polarised, light settings): 1.8 min on 4 vCPUs (Intel Xeon).", "r²SCAN single point with independent-particle optics, 2 runs (20 atoms, 160 k-points, spin-polarised): 2.8 min (1 k-point for the optics, 84 empty bands) and 36 min (117 empty bands, k·p interpolation between the k-points) on 16 vCPUs (Intel Xeon).", "Together these used 15 vCPU-hours."]}}